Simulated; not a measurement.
{"fragment": "CH2CHCH", "formula": "C3H4", "covered_by": "AlCl*, 6 in the cell, or 5.9 a nm²", "face": "IrAl(110)", "about": "Part of a network of reactions for the thermal atomic layer deposition of IrAl on itself. The slab was cut from the crystal at rev-vdW-DF2's lattice (a = 3.006 Å), and is 6.5 Å thick, with its lowest 50% of atoms held and Al and Ir outermost. In rev-vdW-DF2 it had the lowest surface energy, by only 1 to 3%, of 8 endings of 5 low-index faces that aren't polar, each in its smallest cell, at chemical potentials midway between those of the film's equilibria with its two neighbouring solids. In rev-vdW-DF2's tests of this slab with Cl, CO and an adatom, a finer k-mesh than the energies' moved an energy of adsorption by up to 0.04 eV (2.2%), a wider cell (where the site was the same) by 0.02 eV (1.0%), and more held layers by 0.08 eV (4.1%), where the percentages are of those energies' mean size.", "method": "Plane-wave PAW DFT in our DFT code. rev-vdW-DF2 made the structures and vibrations, from starts that learned potentials proposed, and r²SCAN+rVV10, optB88-vdW and RPBE are single points on those structures. optB88-vdW is close kin to rev-vdW-DF2, so their agreement shows little. RPBE has no dispersion, so it binds large fragments too weakly, to the slab and to each other. A star marks what is adsorbed. Energies are electronic, with no zero-point energy unless they say so. PET-MAD ran with D3 dispersion. The slab is Al32Ir32, with its lowest 32 atoms held, in a cell of 1.02 nm² by 25 Å, with a dipole correction. Its k-mesh is 2×2 shifted for structures and 3×3 for energies, which are extrapolated from a Gaussian smearing of 0.2 eV. Each energy had a search for lower electronic states. rev-vdW-DF2's also tested for a magnet, and the other methods have spin only where it found one. In a bond or a structure the slab's atoms are marked (s) and the layer's (l), and z is from the slab's highest atom under the layer alone. Atoms count as bonded within 1.22 times the sum of their covalent radii plus 0.1 Å, and hollows of different stacking aren't told apart. Wavenumbers are with the slab held still, so by the reduced mass the stretch of a bond to one of its atoms is too low, by up to about half where that atom is much the lighter. The layer is held still too, so the stretch of a heavy atom's bond to one of its light atoms can be several times too low. The layer's copies are spectators, and whatever the equation names is added to them. Every structure has that same count, which stay whole on the slab but are arranged anew, and its energy is taken against the layer alone, as its own search arranged it, which needn't be the lowest way. What is added can squeeze the spectators into the rest of a small cell, which can cost more than on a wide face at this coverage. Only a metal atom that is added, bare or in a complex, may bond to spectators, and not if one of its ligands is their like. Any other bond to one counts as another species, and so as another step. Whether such a layer would form, or last at a process's temperature, isn't tested here.", "the_layer_alone_in_rev-vdW-DF2": {"copies_by_their_bonds": {"Al to 2 Al and 2 Ir": 6}, "contacts_of_bonding_length_between_copies": {"Al–Al": 1, "Al–Cl": 2}}, "known_errors": ["Against 9 binding energies of H, O and small molecules on Ru, Rh and Ir, derived from measurements, the mean absolute error was 0.33 eV (29% of the mean size) in rev-vdW-DF2, 0.49 (43%) in r²SCAN+rVV10, 0.33 (29%) in optB88-vdW and 0.29 (25%) in RPBE. In rev-vdW-DF2, all of them were too strong. RPBE's error is mostly that of NH₃ and two alkanes, which it binds too weakly or not at all. In rev-vdW-DF2, 7 differences between them of over 0.2 eV (0.61 on average) were 25% off, and 100% had the right sign. So rev-vdW-DF2 missed our pass mark (0.2 eV and 25%, with differences under 50% off and 85% right in sign). Trends between faces are barely tested. No measured case had a halogen, a precursor or a large ligand, or was on Mo or a compound.", "That check is of clean faces. Among spectators only two values were checked, water's binding among O on Ru and CO's barrier to burning among O on Rh (with 0.44 of a layer, against the measured 0.5), and the mean absolute error was 0.18 eV (20% of the mean size) in rev-vdW-DF2, 0.33 (37%) in r²SCAN+rVV10, 0.18 (21%) in optB88-vdW and 0.27 (30%) in RPBE. These are too few for a pass.", "A lower arrangement may exist. A fragment that is no step's reactant has seldom had such a start.", "Of 161 random states and tops on covered faces, a search twice as long from another seed found one lower by over 0.1 eV for 29 (18%), by 1.12 eV at most, and only a higher one for 25. It found one for 1 of the 2 that had none.", "In 14 random cases with no spin in the narrower cells, VASP's r²SCAN+rVV10 gave the saddles' heights over their two ends within 0.008 eV of this program's on average (1.0% of their mean size), and 0.04 eV at worst."], "search": "The learned potential PET-MAD relaxed 72 starts, and then 48 changes to the lowest. Some were set aside, as it bonded to a spectator (52 starts); a spectator broke up (6 starts); it broke up (2 starts). Another learned potential relaxed the lowest again. DFT relaxed 5 of the proposed structures.", "reaction": "3 CH4(g) → CH2CHCH* + 4 H2(g)", "its_energy_eV": {"covered": {"rev-vdW-DF2": 3.95, "r²SCAN+rVV10": 4.21, "optB88-vdW": 3.94, "RPBE": 4.95, "range": "1.01 eV, 24% of their mean size (0.27 eV without RPBE)", "signs": "agree"}, "clean": {"rev-vdW-DF2": 2.8, "r²SCAN+rVV10": 3.05, "optB88-vdW": 2.85, "RPBE": 3.81}}, "rise_from_the_clean_face_eV": {"rev-vdW-DF2": 1.15, "r²SCAN+rVV10": 1.16, "optB88-vdW": 1.09, "RPBE": 1.14, "range": "0.07 eV, 6% of their mean size (0.07 eV without RPBE)", "signs": "agree"}, "in_rev-vdW-DF2": {"bonded": "C to 1 Ir", "bonded_on_the_clean_face": "C to 1 Al and 1 Ir; C to 1 Al; C to 1 Ir", "bonds_to_the_slab_Å": {"C1–Ir(s)": [1.96]}, "own_bonds_Å": {"C1–H2": 1.1, "C1–C3": 1.43, "C3–H4": 1.09, "C3–C5": 1.36, "C5–H6": 1.09, "C5–H7": 1.09}, "bader_charge_e": -0.14, "bader_charges_e": {"C1": -0.21, "H2": 0.01, "C3": -0.01, "H4": 0.03, "C5": -0.05, "H6": 0.05, "H7": 0.04}, "work_function_eV": {"the_layer_alone": 5.34, "with_it": 4.31}, "wavenumbers_cm-1": "49 89 104 161 258 309 595 692 834 916 971 988 1157 1233 1256 1390 1543 2944 3036 3062 3130", "to_the_nearest_spectators_Å": ["H4–Al(l) 2.78", "H2–Al(l) 3.22", "C3–Cl(l) 3.98"], "structure_Å": "C1 0.00 0.00 1.97; H2 0.65 0.79 2.38; C3 -0.73 -0.68 2.99; H4 -1.39 -1.50 2.70; C5 -0.64 -0.34 4.30; H6 -1.22 -0.86 5.07; H7 0.01 0.48 4.63; Ir(s) -0.02 -0.20 0.02; Al(l) -2.58 -3.84 1.80; Al(l) 2.50 3.36 1.81; Cl(l) -4.67 -0.55 3.58"}, "run_times": ["a search for a fragment's layers with the learned potential PET-MAD (86 atoms): 1,811 s on 16 vCPUs (AMD EPYC).", "anneals by molecular dynamics, and relaxations with a learned potential, and not DFT (76 atoms): 83 s on one shared H100.", "relaxations with a learned potential, and not DFT, 2 runs (76 to 83 atoms): 1 s each on one shared H100.", "rev-vdW-DF2 relaxation of a slab in our DFT code, 10 runs (76 to 83 atoms): 51 to 327 s each on 16 vCPUs (AMD EPYC, Intel Xeon).", "rev-vdW-DF2 single point on a slab in our DFT code, with a search for lower electronic states, 3 runs (76 to 83 atoms): 31 to 195 s each on 16 vCPUs (AMD EPYC, Intel Xeon).", "a search for a fragment's poses with the learned potential PET-MAD (71 atoms): 223 s on 16 vCPUs (Intel Xeon).", "a search for a fragment's poses among spectators with the learned potential PET-MAD (83 atoms): 896 s on 16 vCPUs (Intel Xeon).", "r²SCAN+rVV10 single point on a slab in our DFT code, with a search for lower electronic states, 2 runs (76 to 83 atoms): 110 to 189 s each on 16 vCPUs (AMD EPYC).", "optB88-vdW single point on a slab in our DFT code, with a search for lower electronic states, 2 runs (76 to 83 atoms): 49 to 57 s each on 16 vCPUs (AMD EPYC).", "RPBE single point on a slab in our DFT code, with a search for lower electronic states, 2 runs (76 to 83 atoms): 43 to 45 s each on 16 vCPUs (AMD EPYC, Intel Xeon).", "rev-vdW-DF2 force constants of an adsorbate by finite differences in our DFT code, 2 runs (83 atoms): 184 to 374 s each on 16 vCPUs (AMD EPYC)."]}